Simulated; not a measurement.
{"formula": "HoNiSb", "space_group": "F-43m", "property": "relaxed structure and ground state", "method": {"name": "vdW-DF3-opt2", "program": "VASP 6.6.1", "in_general": "The crystal is relaxed with density functional theory in VASP, a plane-wave PAW code, using vdW-DF3-opt2, a nonlocal van der Waals functional, with spin. DFT starts from a learned potential's guess (PET-MAD or PET-OMat) where that lies near the starting structure, and from the starting structure too where the guess goes far. A few collinear magnetic orders are tried wherever a moment survives, and the relaxation keeps the starting symmetry unless such an order lowers it. All this is at 0 K, for perfectly ordered crystals, without zero-point energy, spin–orbit coupling or a Hubbard U. VASP gives the energies, forces and stresses, and our own optimiser moves the atoms and the cell, with the stress corrected for the finite cutoff.", "caveats": ["Holding 4f in the core can leave false steps in formation energy against La and Lu, which keep it in the valence. We haven't measured them in vdW-DF3-opt2. A frozen 4f shell overstates the lanthanides' contraction. In our r²SCAN tests against measured cells, insulators' volumes were typically 2% too large with Pr or Nd and 1 to 2% too small with Dy to Tm, against 0.5% too large with Y, La or Lu.", "Our PAW files hold the 4f electrons of Ho in the core, as those of a trivalent ion, so its 4f moments and levels are left out unless a method treats that shell by name."]}, "notes": ["Ho is calculated as trivalent, with its 4f electrons held in the core, so their moment and levels are left out.", "Holding 4f in the core can leave false steps in formation energy against La and Lu, which keep it in the valence. We haven't measured them in vdW-DF3-opt2. A frozen 4f shell overstates the lanthanides' contraction. In our r²SCAN tests against measured cells, insulators' volumes were typically 2% too large with Pr or Nd and 1 to 2% too small with Dy to Tm, against 0.5% too large with Y, La or Lu."], "structure": {"cell": {"a": 6.279}, "sites": [["Ho", "4a", 0, 0, 0], ["Ni", "4c", 0.25, 0.25, 0.25], ["Sb", "4b", 0.5, 0.5, 0.5]], "relaxed_in": "vdW-DF3-opt2", "starting_structure": "a measured one from the Crystallography Open Database", "before_relaxation": {"space_group": "F-43m", "cell": {"a": 6.29}, "sites": [["Ho", "4a", 0, 0, 0], ["Ni", "4c", 0.25, 0.25, 0.25], ["Sb", "4b", 0.5, 0.5, 0.5]]}}, "values": {"volume_Å3_per_atom": 20.63, "density_g_per_cm3": 9.27, "formation_energy_eV_per_atom": -0.935, "band_gap_eV": 0.27, "least_direct_gap_eV": 1.19, "magnetic_order_without_4f_moments": "none"}, "measured": ["Measured at an unlisted temperature: a = 6.290 Å (Proc. Rare Earth Res. Conf., 11th 2, 642, 1974; COD 1537832). The relaxed volume is 0.5% smaller."], "notes_on_the_results": {"notes": ["Relaxed HoNiSb: space group F-43m, 3 atoms in the primitive cell, 20.63 Å³ per atom, 9.27 g/cm³", "Neighbours: Ho has 4 Ni at 2.72 Å and 6 Sb at 3.14 Å. Ni has 4 Sb at 2.72 Å and 4 Ho at 2.72 Å. Sb has 4 Ni at 2.72 Å and 6 Ho at 3.14 Å.", "Formation energy: −0.935 eV per atom, from hcp Ho (space group P6_3/mmc), ferromagnetic fcc Ni (space group Fm-3m) and rhombohedral Sb (space group R-3m).", "Magnetism: no moments survive from a start with parallel spins. Ho's 4f moment is left out, since its 4f electrons are held in the core.", "Band gap (vdW-DF3-opt2): 0.27 eV, indirect, from Γ to X. The least direct gap is 1.19 eV, at a point near k = (0.17, 0.06, 0). Here k is in the reciprocal axes of the conventional cell."]}, "run_times": {"this_calculation": ["The learned potential PET-OMat, first guess at the structure, which DFT may not use (3 atoms): 7 s on 4 vCPUs (Intel Xeon).", "VASP, vdW-DF3-opt2 single point, 5 runs (3 atoms): from 22 s (5×5×5 k-mesh, spin-polarised, light settings) to 57 s (5×5×5 k-mesh, light settings) on 16 vCPUs, summing to 2.9 min.", "The learned potential PET-OMat, finite-difference Hessian to precondition DFT's relaxation (3 atoms): 9 s on 4 vCPUs (AMD EPYC).", "VASP, vdW-DF3-opt2 relaxation (3 atoms, 6×6×6 k-mesh, 3 steps): 63 s on 16 vCPUs (Intel Xeon).", "VASP, vdW-DF3-opt2 single point with band energies (3 atoms, 7×7×7 k-mesh, bands at 99 k-points): 47 s on 16 vCPUs (AMD EPYC).", "Together these used 77 vCPU-minutes."]}}